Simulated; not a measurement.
{"formula": "Ca3CoN3", "space_group": "Cmcm", "property": "band gap", "method": {"name": "HSE06, without phonons or spin–orbit coupling", "program": "dft", "known_error": "In our tests on 44 magnetic insulators of 3d metals, HSE06 missed the measured gap, mostly an edge of absorption, by 0.7 eV on average, and was usually too wide."}, "notes": ["Whether the gap is direct is judged in the zone of the magnetic cell, which is twice as large as the crystal's primitive cell and folds its bands.", "HSE06 can open a false gap in a magnetic chalcogenide, pnictide or intermetallic compound of V, Cr, Fe, Co or Ni that is really a metal, or make a real gap far too wide: in one of our tests three times the measured one.", "The remaining notes are on the crystal's structure and ground state.", "A non-collinear magnetic order, of which none was calculated, may be lower.", "r²SCAN can choose the wrong magnetic order, or give one to a crystal that really has none."], "caution": "The crystal's structure or ground state is in some doubt; see the notes after the results.", "structure": {"cell": {"a": 8.505, "b": 9.931, "c": 4.972}, "sites": [["Ca", "4c", 0, 0.1074, 0.25], ["Ca", "8g", 0.2218, 0.3787, 0.25], ["Co", "4c", 0, 0.6896, 0.25], ["N", "4c", 0, 0.876, 0.25], ["N", "8g", 0.1982, 0.634, 0.25]], "relaxed_in": "r²SCAN", "starting_structure": "a calculated one from the Open Quantum Materials Database"}, "values": {"band_gap_eV": 1.29, "gap_type": "direct", "least_direct_gap_eV": 1.29}, "ground_state": {"method": "r²SCAN", "program": "dft", "energy_above_hull_meV_per_atom": 23, "band_gap_eV": 0.23, "magnetic_order": "antiferromagnetic"}, "notes_on_the_results": {"notes": ["The remaining notes are on the crystal's structure and ground state.", "The crystal lies 23 meV per atom above another structure of this formula, one from the Materials Project in space group P6_3/m.", "Calculated moments can open a gap as narrow as this crystal's in one that is really a metal, as r²SCAN's do in TaSe₂, though a real gap may also be wider."]}, "run_times": {"this_property": ["HSE06 single point (28 atoms, 32 k-points, spin-polarised): 63 s on 16 vCPUs (AMD EPYC)."]}}